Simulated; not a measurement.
{"formula": "Pu2N2Te", "space_group": "I4/mmm", "property": "optical response and colour of a metal", "method": {"name": "r²SCAN", "program": "dft", "known_error": "In our tests on 21 metals, its reflectance near 633 nm missed the measured one by 4 percentage points in the median, but by 19 to 28 in copper, TiN and AuAl₂, and in an earlier test by 38 in VN."}, "notes": ["The spectrum is that of independent particles, without local fields or spin–orbit coupling. The free electrons' damping isn't calculated, but taken as 0.1 eV. The transitions between bands are smeared by 0.1 eV, and their lifetimes, which would smooth peaks and dips, are left out.", "A reflectance is a flat surface's at normal incidence, and the colour is that of its mirror reflection in daylight. They and ε are means over polarisations. The film is free-standing and has that mean ε, and the sunlight is AM1.5G. The sphere is far smaller than the wavelength, and a value for a range is a mean over photon energy. The dip is the lowest clear local minimum from 390 to 750 nm, and its place is only rough.", "These are the figures of the magnetic order that is given, and can change much with that order. The plasma energy and colour can be far off if the moments are false. Correlation, which makes the electrons of a narrow f band heavier, is left out, so the real plasma energies are probably lower. r²SCAN misplaces the f levels of Pu, so the transitions from or to them are unreliable.", "The lowest plasmon is taken as the first energy at which ε₁ rises through zero with an ε₂ under 2, or under 5 if that zero is sharp. The strongest peak of energy loss can lie far higher. Over 8 eV ε₁ often grazes zero, so the plasmon can be many eV wide, and another zero could have counted. Its energy hasn't been tested against measurement.", "The remaining notes are on the crystal's structure and ground state.", "A partly filled 5f shell has several states in r²SCAN, and a calculation can end in one that is up to 0.1 eV per atom above the lowest, with another gap and another ranking of the magnetic orders. In our tests, r²SCAN's volumes for metals with moments on plutonium ran from 6% too small to 10% too large.", "The ground state's moments on plutonium are the spins alone, without the orbital moments that spin–orbit coupling brings. The real moments on plutonium, and their order, may be quite different, and in many such metals they vanish.", "DFT can miss strong correlation in the 5f bands of plutonium, so the real states at the Fermi level may be quite different.", "r²SCAN can give a metal moments that are too large, or that the real one lacks, and can choose the wrong order."], "values": {"unscreened_plasma_energy_of_free_electrons_eV": 0.89, "polarisation_of_plasmon_and_onset": "across c", "lowest_plasmon_eV": 15.98, "interband_onset_eV": null, "reflectance_percent": {"450 nm": 32, "550 nm": 29, "633 nm": 30, "650 nm": 32}, "permittivity_at_633_nm": {"ε1": 4.6, "ε2": 7.0}, "dip_in_reflectance": {"wavelength_nm": 560, "reflectance_percent": 29}, "interband_ε2": {"0.5 eV": 22, "0.75 eV": 19, "1 eV": 13, "1.25 eV": 16, "1.5 eV": 14, "2 eV": 6.7, "3 eV": 7.5, "5 eV": 7.4}, "colour_CIELAB": {"L*": 62, "a*": 0, "b*": -3, "C*": 3}, "sunlight_absorbed_by_an_opaque_piece_percent": 62, "daylight_through_a_10_nm_film_percent": 50, "width_of_hyperbolic_range_eV": null, "absorption_of_a_small_sphere_in_water_um2_per_um3": {"400 to 700 nm": 13, "700 to 1350 nm": 6.2}, "mean_interband_ε2_from_800_to_2500_nm": 16}, "structure": {"cell": {"a": 3.92, "c": 12.647}, "sites": [["Pu", "4e", 0, 0, 0.3371], ["N", "4d", 0, 0.5, 0.25], ["Te", "2a", 0, 0, 0]], "relaxed_in": "r²SCAN", "starting_structure": "a guess, made by putting other elements into another crystal's structure, and relaxing or resizing it with learned potentials"}, "ground_state": {"method": "r²SCAN", "program": "dft", "energy_above_hull_meV_per_atom": 0, "magnetic_order": "ferromagnetic"}, "notes_on_the_results": {"notes": ["The free electrons' plasma energy is 0.89 eV (1.0 across c and 0.7 along c). The plasmon is given for light polarised across c, where the crystal conducts best. With the transitions between bands, the lowest plasmon lies at 15.98 eV, where that polarisation's ε₁ rises through zero and ε₂, with the free electrons' part, is 0.78.", "Up to 8 eV, the mean ε₂ of the transitions between bands has a local peak of 9.8 at 3.9 eV. For light polarised across c, the ε₂ of the transitions between bands is already over 1 at 0.3 eV, the lowest energy that is looked at, so no onset is given. A clear window, in which it stays under 1 just above the plasmon, is looked for only where the plasmon lies under 5 eV.", "At 633 nm, depending on the polarisation, the reflectance runs from 27 to 33%, a contrast of 6 points.", "Between 0.5 and 5 eV, a small sphere of it in water absorbs with its most prominent peak at 1.87 eV, where its cross-section for each volume is 14 μm² per μm³ and ε is 0.50 + 8.5i for the polarisation that absorbs most. By 5 eV that cross-section has risen further, to 40. The sphere's plasmon needs ε₁ near −3.5 and a small ε₂.", "From 1.65 eV to 1.84 eV, ε₁ is negative for one polarisation and positive for another. But to count as hyperbolic it has to be larger in size than ε₂ in both, and no such range is 0.05 eV wide. Within that stretch it comes nearest at 1.76 eV, where ε is 2.7 + 11i across c and 4.3 + 8.9i along c.", "The order of its spins splits polarisations that the structure makes alike, so its contrast between polarisations and any hyperbolic range may owe something to that order, and aren't given as values.", "The remaining notes are on the crystal's structure and ground state.", "Spin–orbit coupling takes the ground state's density of states at the Fermi level from 0.36 to 0.26 per eV per atom."]}, "run_times": {"this_property": ["r²SCAN single point with independent-particle optics (5 atoms, 972 k-points, 53 empty bands, k·p interpolation between the k-points, spin-polarised): 17 min on 16 vCPUs (Intel Xeon)."]}}